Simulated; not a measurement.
{"material": "amorphous Si₂N₂O", "defect": "Y in place of Si", "method": "These results are calculated by density functional theory, in the hybrid HSE06 unless a key names another functional. The film is modelled by 6 periodic cells, with no surface, which were chosen from 32 for a low energy, a wide gap and few dangling bonds. First the learned potential PET-MAD-S 1.6 quenched 1 from the melt at about 60 K/ps, with springs to keep hot anions from pairing; learned NEP potentials quenched 5 from the melt at about 4 K/ps and a chosen density, with springs against gas molecules, and the learned PET-MAD-S 1.6 annealed those. r²SCAN then aged each by keeping whichever of over 100 local disturbances lowered it, and r²SCAN+rVV10 relaxed it to zero stress. Plain r²SCAN then relaxed its atoms once more. Each site is a random Si atom of a cell. The film only relaxes about the defect, and isn't melted or annealed with it, so an impurity that was there during growth may be bonded otherwise. Our plane-wave PAW DFT code relaxed each charge at fixed volume and spin, first in r²SCAN (500 eV) from distorted starts and from the neighbouring charges' structures, and then in HSE06 (450 eV) from the best of those, at the k-point (¼, ¼, ¼), with Γ too for the band edges. Spin–orbit coupling and zero-point motion are left out. Charged cells have Kumagai and Oba's correction, and vertical levels that of Gake et al., both in our own code, with the film's dielectric constants from perturbation theory in r²SCAN, at Γ in one to three of its cells.", "known_error": "In our tests, mostly on vacancies, H and main-group guests in oxides and nitrides, a site's thermodynamic level in HSE06 moved by 0.05 eV in VASP at the same structures (root mean square), by 0.2 in a cell four times as large, and by 0.2 with 60% more starts, which moved a mean of six sites by 0.1. Most hardly moved, and a few by 1 eV or more. Those starts moved HSE06's vertical levels by 0.4 eV, and formation energies in both HSE06 and r²SCAN by 0.2, apart from two sites in Si₃N₄. Where we compared them, HSE06's gaps of such cells lay from about 1.5 eV under measured ones (SiO₂ and AlN) to about 1 over (Nb₂O₅), so whether a level near an edge is in a real film's gap isn't settled.", "check_against_measurements": "We found no measured level of an identified defect in an amorphous nitride. In HSE06, eleven vertical levels in amorphous oxides were 0.9 eV from measured absorption, photoemission and detrapping energies (root mean square), which misses our bar of 0.6, though an absorption also has the attraction that these leave out. The error in a change was 1.2 eV, against 2.1 for predicting none. HSE06's thermodynamic levels in two silicate glasses failed against redox potentials in melts: under 80% of pairs were in order, and changes were worse than predicting none. A melt compensates each charge and these cells don't, and the errors follow the defect's charge, by about 1 eV for each unit.", "definitions": "A level is the Fermi level at which two relaxed charges are equal in energy, whatever barrier lies between them. A vertical level keeps the atoms of its first charge, and has no attraction between electron and hole. Each method's edges are its own highest filled and lowest empty levels of the same cell with nothing added. They can be tail states, and they and the film's own traps can lie on the miscoordinated atoms that a fast quench leaves. U is the level at which a charge gains an electron less that at which it loses one. It is given only at sites where every carrier is on or beside the defect, and the spin on the Y changes in both steps with no bond between anions made or broken, so its mean needn't be the difference of the mean levels. A carrier counts as spread if under about half of it lies in a sphere of 15 atoms' volume. So small a cell can't hold a shallow, hydrogen-like state. A state with no unpaired electron is spin-restricted. Each method has its own state of each charge, which is the lowest that it found, except that one with a spread carrier has to be 0.7 eV lower to count, and one with a carrier trapped elsewhere 0.5 eV. Charges that weren't tried can be lower, as the film itself can trap further carriers. A bond is any contact within 0.45 Å of the covalent radii's sum that no third atom bridges at over 80°. Formation energies have the Fermi level at the method's own valence edge, and exchange atoms with hcp Y and Si. They leave out what the glass itself gained, where undoing the defect shows a gain. If the Y held all the change, its formal valence would be the charge plus 4.", "charges_tried": ["0", "−1"], "sites": 6, "levels": [{"charges": "0/−1", "above_valence_edge_in_hse06_ev": {"mean": 0.91, "standard_deviation": 0.32, "sites": 6}, "below_conduction_edge_in_hse06_ev": {"mean": 3.78, "standard_deviation": 0.47, "sites": 6}, "above_valence_edge_by_site_in_hse06_ev": [0.86, 1.33, 0.84, 0.65, 0.52, 1.25], "above_valence_edge_where_all_carriers_are_on_or_beside_the_defect_in_hse06_ev": {"mean": 0.82, "standard_deviation": 0.32, "sites": 4}, "above_valence_edge_in_r2scan_ev": {"mean": 0.4, "standard_deviation": 0.27, "sites": 6}, "notes_on_hse06": ["At 4 of the 6 sites the spin changes on the atoms beside the Y, and hardly on the Y itself.", "At 2 of the 6 sites a carrier lies mainly on the film's atoms beyond the defect's first neighbours at charge 0, in a trap that the film has anyway or that the defect made."]}], "vertical_levels": [{"from_charge": "0", "to_charge": "−1", "above_valence_edge_in_hse06_ev": {"mean": 2.15, "standard_deviation": 0.38, "sites": 4}, "below_conduction_edge_in_hse06_ev": {"mean": 2.66, "standard_deviation": 0.45, "sites": 4}, "above_valence_edge_by_site_in_hse06_ev": [2.21, null, null, 2.17, 1.65, 2.57], "notes_on_hse06": ["At 2 of the 6 sites there is no value, as a carrier lay away from the defect, the orbital nearest the gap wasn't the defect's, the changed state wasn't found on it, or a calculation failed. The mean leaves such sites out."]}], "states_in_hse06": [{"charge": "0", "sites_by_where_its_carriers_lie": {"on or beside the defect": 4, "some trapped elsewhere in the film": 2}, "sites_where_it_is_the_lowest_of_the_charges_tried_somewhere_in_the_gap": 6, "sites_by_unpaired_electrons": {"1": 6}, "sites_by_element_with_most_spin": {"N": 6}, "the_guests_spin_and_bonds_are_of": "the 4 of these sites with no carrier elsewhere", "spin_on_the_added_Y_where_the_state_has_unpaired_electrons": {"mean": 0.0, "standard_deviation": 0.0, "sites": 4}, "bonds_of_the_added_Y": {"N": {"mean_number": 4.2, "mean_length_angstrom": 2.38}, "O": {"mean_number": 1.5, "mean_length_angstrom": 2.33}}, "formation_energy_in_r2scan_ev": {"mean": 1.32, "standard_deviation": 1.16, "sites": 6}}, {"charge": "−1", "sites_where_it_is_the_lowest_of_the_charges_tried_somewhere_in_the_gap": 6, "sites_by_unpaired_electrons": {"0": 6}, "bonds_of_the_added_Y": {"N": {"mean_number": 3.8, "mean_length_angstrom": 2.3}, "O": {"mean_number": 1.7, "mean_length_angstrom": 2.34}}, "formation_energy_in_r2scan_ev": {"mean": 1.72, "standard_deviation": 1.16, "sites": 6}}], "film": {"cells": 6, "atoms_in_a_cell": {"N": 44, "O": 22, "Si": 44}, "atoms_of_all_its_cells_by_number_of_bonds_in_r2scan": {"N": {"2": 3, "3": 257, "4": 4}, "O": {"2": 128, "3": 4}, "Si": {"4": 259, "5": 5}}, "density_in_r2scan_rvv10_g_per_cm3": 2.84, "static_dielectric_constant_in_r2scan": 6.31, "electronic_dielectric_constant_in_r2scan": 3.33, "gap_in_hse06_ev": 4.68, "gap_in_r2scan_ev": 3.73, "cells_found_to_trap_one_hole_stably_with_nothing_added_in_hse06": "6 of 6", "level_of_that_hole_above_valence_edge_in_hse06_ev": {"mean": 0.44, "standard_deviation": 0.3, "sites": 6}, "cells_found_to_trap_one_electron_stably_with_nothing_added_in_hse06": "6 of 6", "level_of_that_electron_above_valence_edge_in_hse06_ev": {"mean": 3.75, "standard_deviation": 0.5, "sites": 6}}, "run_times": ["a batch of r²SCAN relaxations in our DFT code, 52 runs (110 atoms): 11 to 433 s each on 16 vCPUs (AMD EPYC).", "a batch of r²SCAN single points in our DFT code, 6 runs (110 atoms): 8 to 13 s each on 16 vCPUs (AMD EPYC).", "a batch of HSE06 relaxations in our DFT code, 25 runs (110 atoms): 46 to 1,525 s each on 16 vCPUs (AMD EPYC).", "a batch of HSE06 single points in our DFT code, 10 runs (110 atoms): 23 to 77 s each on 16 vCPUs (AMD EPYC)."]}